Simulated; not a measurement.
{"formula": "CdAu2F8", "space_group": "P4/mcc", "property": "dielectric response", "method": {"name": "r²SCAN perturbation theory, at 0 K", "program": "dft", "known_error": "In our tests against measurements, in r²SCAN, electronic permittivities under 5, in transition metals' compounds, were typically 10% off (4 crystals), and static ones under 20 were 4% off (85, mostly measured at room temperature)."}, "notes": ["The indices and the reflectance, at normal incidence, hold well below the gap and above the vibrations, and the polarisability is by Clausius and Mossotti's relation. A single permittivity is a mean over directions, and the single index and the reflectance follow from the mean electronic permittivity. The principal indices are listed lowest first, and the birefringence is their spread.", "Tensors have x along a and y in the plane of a and b, and a Born tensor is that of the atom at its site's listed position, with a row for each direction of the field.", "The listed frequencies are harmonic, at Γ and transverse, with each degenerate set given once. Stability away from Γ wasn't calculated.", "The values leave out spin–orbit coupling.", "The remaining notes are on the crystal's structure and ground state.", "In our tests on compounds of Rh, Ir, Pd, Pt or Au with oxygen or a halogen, the gap in r²SCAN was typically 30 to 50% narrower than HSE06's, which may itself be too wide.", "With spin–orbit coupling a gap in r²SCAN is usually too narrow, so it needn't be nearer the real one than the gap without."], "caution": "The crystal's structure or ground state is in some doubt; see the notes after the results.", "structure": {"cell": {"a": 5.755, "c": 10.317}, "sites": [["Cd", "2a", 0, 0, 0.25], ["Au", "4e", 0, 0.5, 0], ["F", "16n", 0.1468, 0.3073, 0.1302]], "relaxed_in": "r²SCAN", "starting_structure": "a measured one from the Crystallography Open Database"}, "values": {"static_permittivity": 4.71, "electronic_permittivity": 2.68, "ionic_permittivity": 2.03, "refractive_index": 1.64, "principal_refractive_indices": [1.611, 1.611, 1.685], "birefringence": 0.075, "reflectance_below_the_gap": 0.058, "electronic_polarisability_Å3_per_formula_unit": 14.6, "static_permittivity_tensor": [[4.46, 0, 0], [0, 4.46, 0], [0, 0, 5.21]], "electronic_permittivity_tensor": [[2.59, 0, 0], [0, 2.59, 0], [0, 0, 2.84]], "born_charges_e": [{"site": "Cd", "mean": 2.78, "tensor": [[2.61, 0, 0], [0, 2.61, 0], [0, 0, 3.11]]}, {"site": "Au", "mean": 2.35, "tensor": [[1.69, -0.62, 0], [-1.07, 2.74, 0], [0, 0, 2.63]]}, {"site": "F", "mean": -0.94, "tensor": [[-0.64, 0.3, -0.23], [0.27, -1.12, 0.66], [-0.22, 0.64, -1.05]]}], "infrared_active_frequencies_cm-1": [52, 81, 97, 125, 143, 228, 243, 248, 276, 283, 297, 564, 573, 592], "permittivity_that_each_adds": [0.01, 0.22, 0.18, 0.52, 0.22, 0.04, 0.08, 0.12, 0.03, 0.03, 0.14, 0.21, 0.2, 0.05], "other_optical_frequencies_cm-1": [47, 54, 64, 84, 89, 118, 121, 149, 154, 179, 212, 216, 217, 222, 223, 227, 229, 233, 239, 245, 258, 272, 290, 538, 558, 563, 574, 575, 579, 582, 590, 642], "highest_polar_longitudinal_frequency_cm-1": 632}, "ground_state": {"method": "r²SCAN", "program": "dft", "energy_above_hull_meV_per_atom": 0, "magnetic_order": "none"}, "notes_on_the_results": {"notes": ["Of the 2.03 that the ions add to the mean permittivity, 0.52 comes from the vibration at 125 cm⁻¹ (kinetic energy 77% Cd, 12% F and 11% Au), 0.22 from that at 143 cm⁻¹ (59% Cd and 34% Au) and 0.22 from that at 81 cm⁻¹ (70% Au, 16% Cd and 14% F). The polar vibrations' mean frequency, weighted by what each adds and taken over inverse squares, is 139 cm⁻¹.", "The lowest optical vibration's kinetic energy is 70% F and 30% Cd, and the highest one's 85% F and 15% Au.", "The structure's symmetry forbids piezoelectricity.", "The remaining notes are on the crystal's structure and ground state.", "Learned potentials relaxed some other structures of this formula and put them higher, and DFT didn't calculate them, so one may still be lower."]}, "run_times": {"this_property": ["r²SCAN DFPT Γ-point phonons, permittivity and Born charges with their ground state (22 atoms, 75 k-points, further k-points of its own for the field's response): 88 s on 16 vCPUs (AMD EPYC)."]}}